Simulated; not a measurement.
{"material": "Cu₄Al with Au on 6 of 16 Cu sites", "family": "alloyed compounds of solder joints and wire bonds", "design": {"compound": "Cu4Al", "pad_additive": "Au", "pad_percent": 40, "solder_additive": "none", "solder_percent": 20}, "formula": "Cu5Au3Al2", "started_from": "a structure of the plain compound from a list of calculated crystals, which a learned potential may have relaxed", "space_group_of_that_start": "P2_13", "method": "r²SCAN, at 0 K, with the cell and atoms relaxed and without spin–orbit coupling", "check_against_measurements": {"summary": "For plain compounds the change of volume passed its check against diffraction, where differences between two missed by 1.6 percentage points (root mean square, 106 crystals), or 2.1 for those of Fe and Co (19). So did an additive's effect on it in alloys without Fe or Co, missing by 0.8 in 10 series. The heat was compared with calorimetry on 52 crystals, and on 11 additions, whose effects it missed by 3.7 kJ for each mole of atoms, against a bar of 2.5, and the energy above rivals is unchecked.", "properties": {"change of volume": {"bar": "missed, with an error in an additive's effect of 1.01 percentage points in alloys with Fe or Co, the only ones that missed, against a bar of 1 and 1.7 for predicting no change", "least_change_taken_as_resolved": "2.2 percentage points"}, "heat of reaction": {"bar": "missed, with an error in a change of 11 kJ for each mole of atoms, against a bar of 8 and 27 for predicting no change", "least_change_taken_as_resolved": "11.1 kJ/mol of atoms"}}}, "warnings": "The compound is in the lowest of the ordered structures that were tried, which isn't always the one that is known, and it may form only when hot or under pressure. Most measured compounds of Cu, Ni, Fe and Co give out more heat than is calculated, so a positive heat needn't mean that one doesn't form. The rivals are the elements and a list of binary compounds, calculated in the same way, with no solid solutions or ternary compounds. Phonons aren't tested.", "volume_change_on_forming_from_the_solid_elements_percent": -1.87, "heat_of_formation_kJ_per_mole_of_atoms": -19.08, "energy_above_its_rivals_kJ_per_mole_of_atoms": -0.68, "rivals_lowest_mixture_by_shares_of_the_atoms": {"Au2Al": 0.333, "Cu3Al": 0.356, "Cu3Au": 0.311}, "largest_move_of_an_atom_on_relaxing_angstrom": 0.15, "largest_strain_of_the_cells_shape_percent": 0.8, "passes_the_test_of_stability": true, "test_of_stability": "On relaxing, no atom moves by over 0.6 Å and the cell's shape strains by at most 12%. The crystal also lies at most 5 kJ for each mole of atoms above its rivals, or, if the compound without additives already lies above its own rivals, at most 5 kJ more than that.", "volume_cubic_angstrom_per_atom": 13.899, "density_g_per_cm3": 11.5, "structure_before_relaxing": {"cell_angstrom": [[6.5319, 0.0, 0.0], [0.0, 6.5319, 0.0], [0.0, 0.0, 6.5319]], "symbols": ["Al", "Al", "Al", "Al", "Cu", "Cu", "Cu", "Cu", "Au", "Au", "Cu", "Au", "Cu", "Cu", "Au", "Cu", "Cu", "Au", "Au", "Cu"], "fractional_positions": [[0.19002, 0.44002, 0.94002], [0.69002, 0.55998, 0.55998], [0.30998, 0.05998, 0.44002], [0.80998, 0.94002, 0.05998], [0.55874, 0.80874, 0.30874], [0.05874, 0.19126, 0.19126], [0.94126, 0.69126, 0.80874], [0.44126, 0.30874, 0.69126], [0.79818, 0.29885, 0.87581], [0.04885, 0.37581, 0.54818], [0.12581, 0.04818, 0.79885], [0.29818, 0.70115, 0.62419], [0.54885, 0.62419, 0.95182], [0.62581, 0.95182, 0.70115], [0.70182, 0.20115, 0.37581], [0.45115, 0.12419, 0.04818], [0.37419, 0.45182, 0.29885], [0.20182, 0.79885, 0.12419], [0.95115, 0.87581, 0.45182], [0.87419, 0.54818, 0.20115]]}, "structure_after_relaxing": {"cell_angstrom": [[6.5469, 0.0, 0.033], [0.0, 6.4898, -0.0], [0.0331, -0.0, 6.5429]], "symbols": ["Al", "Al", "Al", "Al", "Cu", "Cu", "Cu", "Cu", "Au", "Au", "Cu", "Au", "Cu", "Cu", "Au", "Cu", "Cu", "Au", "Au", "Cu"], "fractional_positions": [[0.19195, 0.43462, 0.93617], [0.68806, 0.56209, 0.56889], [0.31194, 0.06209, 0.43111], [0.80805, 0.93462, 0.06383], [0.56166, 0.80207, 0.30894], [0.06685, 0.1876, 0.17973], [0.93315, 0.6876, 0.82027], [0.43834, 0.30207, 0.69106], [0.78911, 0.29419, 0.89039], [0.05432, 0.37145, 0.53858], [0.13148, 0.05185, 0.79948], [0.31583, 0.71077, 0.63536], [0.55964, 0.63041, 0.95919], [0.62701, 0.95496, 0.71637], [0.68417, 0.21077, 0.36464], [0.44036, 0.13041, 0.04081], [0.37299, 0.45496, 0.28363], [0.21089, 0.79419, 0.10961], [0.94568, 0.87145, 0.46142], [0.86852, 0.55185, 0.20052]]}, "additives_sites": "One ordered arrangement, the lowest that the learned potential PET-MAD found on relaxing candidates. It also gave the starting volume.", "unused_percentage": "Where the design's additive is \"none\", nothing is added, and the percentage beside it has no effect.", "run_times": ["search of arrangements with the learned potential PET-MAD (20 atoms): 80 s on 16 vCPUs (AMD EPYC).", "r²SCAN relaxation of the cell, 2 runs (20 atoms): 206 to 382 s each on 16 vCPUs (AMD EPYC).", "r²SCAN bands in the DFT code (20 atoms): 355 s on 16 vCPUs (AMD EPYC)."]}